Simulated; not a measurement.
{"material": "amorphous Sn₇₆In₂₄ oxide", "family": "amorphous oxide semiconductors", "design": {"base": "Sn", "second": "In", "second_percent": 24, "third": null, "third_percent": 0, "fourth": null, "fourth_percent": 0}, "nominal_atomic_percent": {"In": 8.33, "O": 65.28, "Sn": 26.39}, "method": "The learned potential PET-MAD-S 1.6 cooled 6 melts of about 98 atoms (starting temperature 3400 to 4000 K) at 75 to 88 K/ps, with its pressure corrected to DFT's, to 45% of their starting temperature, and then to 300 K in a few ps. r²SCAN+rVV10 then relaxed each glass's atoms and volume at 0 K. Springs kept the hot anions from pairing. So fast a quench leaves more disorder than a real glass has, and the composition may really crystallise or unmix. VASP then calculated the cells in r²SCAN+rVV10 at one k-point, without spin. A cell counts as relaxed if no force is over 0.15 eV/Å. A learned potential proposes how the ions follow a strain or a field, and directions in which it slides are pinned. That can leave one cell's modulus a fifth too high. The moduli are Voigt's averages, an upper bound. Neighbours are counted within 1.32 times the cation's usual distance to its three nearest anions, and their means are over the cations. The mean bond length averages each kind of bond's median. The formation energy is from the elements' crystals and molecules, whose runs had their own cutoff and k-meshes, with no correction. The electrons' responses are plain r²SCAN's. ε∞ is from our DFT code, by perturbation theory on a 3×3×3 mesh, with the cells as VASP had relaxed them. The ions' part of κ is VASP's, with Born charges from a finite field at one k-point. The spectrum is VASP's, of independent electrons on a 3×3×3 mesh, with the empty bands raised by HSE06's shift. Tauc's line is fitted where α is 30,000 to 200,000 per cm, and no gap is given where it ends well below the cells' lowest transitions. The index is at 633 nm, from our DFT code's ε∞, with that spectrum's dispersion.", "check_against_measurements": {"summary": "Against measurements on dense films and bulk glasses of oxides and oxynitrides, this method's mean error, and its root-mean-square error in a change, were: density 1% low and 5% (45 cases); Young's modulus 18% low and 21% (29 cases); index 1% high and 3% (34 cases); dielectric constant κ 3% low and 37% (76 cases); Tauc gap 13% low and 23% (31 cases, and 1 with no value). Over amorphous materials of all sorts, they were 1% high and 2% for 50 bond lengths, and 1% high and 13% for 53 coordination numbers. No formation energy or thermal conductivity was compared. Those cases had ε∞ from VASP's finite field at one k-point, so the index and κ with our DFT code's ε∞ haven't been compared with measurements.", "properties": {"density": {"bar": "met", "least_change_taken_as_resolved": "12%"}, "Young's modulus": {"bar": "missed, with an error in a change of 21% (23% among films), against a bar of 11% and 64% for predicting no change", "least_change_taken_as_resolved": "26%"}, "refractive index": {"bar": "missed, with an error in a change of 4.1% among films, against a bar of 3.5% and 19% for predicting no change", "least_change_taken_as_resolved": "7%"}, "dielectric constant κ": {"bar": "missed, with an error in a change of 37% (45% among films), against a bar of 15% and 90% for predicting no change", "least_change_taken_as_resolved": "57%"}, "mean bond length": {"bar": "missed, with an error in a change of 2.7% among films, against a bar of 2% and 22% for predicting no change", "least_change_taken_as_resolved": "4%"}, "mean coordination number": {"bar": "missed, with an error in a change of 13% (15% among films), against a bar of 10% and 69% for predicting no change", "least_change_taken_as_resolved": "17%"}}}, "density_g_per_cm3": {"mean": 6.739, "standard_error": 0.073, "cells": 6}, "youngs_modulus_gpa": {"mean": 127.615, "standard_error": 5.267, "cells": 6}, "refractive_index": {"mean": 2.195, "standard_error": 0.011, "cells": 4}, "static_dielectric_constant": {"mean": 16.532, "standard_error": 0.791, "cells": 4}, "tauc_gap_ev": {"mean": 2.063, "standard_error": 0.038, "cells": 4}, "mean_coordination": {"mean": 5.887, "standard_error": 0.054, "cells": 6}, "mean_bond_length_angstrom": {"mean": 2.091, "standard_error": 0.002, "cells": 6}, "formation_energy_ev_per_atom": {"mean": -1.756, "standard_error": 0.003, "cells": 6}, "reuss_lower_bound_on_youngs_modulus_gpa": 117.591, "neighbours": {"In": {"O": {"number": 5.812, "median_distance_angstrom": 2.161}}, "O": {"In": {"number": 0.727, "median_distance_angstrom": 2.161}, "Sn": {"number": 2.401, "median_distance_angstrom": 2.07}}, "Sn": {"O": {"number": 5.91, "median_distance_angstrom": 2.07}}}, "spectrum": {"note": "Near and below the gap it includes the defect states that so fast a quench leaves.", "photon_energy_ev": [1.1, 1.6, 2.1, 2.6, 3.1, 3.6, 4.1, 4.6, 5.1], "epsilon_2": [0.0, 0.003, 0.027, 0.175, 0.431, 0.83, 1.094, 1.397, 1.593]}, "notes_on_the_results": {"remarks": ["HSE06's highest filled and lowest empty levels at Γ, which may be a defect's, lie 1.86, 1.70, 2.22, 1.88 eV apart in the cells. It puts the six levels on each side of the gap 1.11 eV further apart, on average, than r²SCAN does.", "Tauc's line is fitted to the cells' mean r²SCAN spectrum of independent electrons, raised by that much, where α is 30,000 to 200,000 cm⁻¹. α first reaches 10,000 cm⁻¹ at 2.45 eV and 100,000 cm⁻¹ at 4.15 eV.", "The cells' own indices are 2.215, 2.175, 2.177, 2.212, and those cells' mean density is 6.837 g/cm³.", "These cells' mean spectrum absorbs at the index's wavelength (α is about 1,000 cm⁻¹), so that figure is the real part."]}, "run_times": ["r²SCAN response to a field in our DFT code, 4 runs (98 atoms): 26 to 35 s each on one H100."]}